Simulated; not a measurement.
{"formula": "Zn2GeO4", "space_group": "Fd-3m", "property": "lattice thermal conductivity", "of": {"temperature_K": 300}, "method": {"name": "the phonons' Boltzmann equation with three-phonon, four-phonon and isotope scattering, and wave-like tunnelling between branches, on forces from r²SCAN", "program": "The DFT code, phono3py 4.13 and FourPhonon 1.3, with our own scripts for the force constants", "known_error": "In our test of r²SCAN near 300 K on 44 crystals that are bonded in three dimensions, it lay typically 13% above single crystals' measured values and 50% above polycrystals', and one in ten was off by a factor of 2."}, "notes": ["The conductivity is a mean over directions, for the perfect lattice as it is at 0 K, whether or not that survives to this temperature.", "The force constants were fitted to the forces in 44 randomly displaced supercells, with Born charges found by perturbation theory with r²SCAN.", "The strongest bonds set the cubic forces' share, which says little of a loosely held atom.", "The carriers' medians are weighted by the heat that each mode carries, and that of the free path needn't be the product of the other two. These medians follow whichever modes still carry the heat, so more scattering can raise them.", "Branches are counted from the lowest at each wavevector.", "The phonons' mesh has 729 wavevectors, and a listed mode's share of the heat is that of all its equivalent wavevectors together. The modes nearest Γ also stand for the longer waves that the mesh misses, so their shares, and those of the lowest frequencies, depend on the mesh.", "Tunnelling between branches is in the conductivity, and is left out of the shares of the heat and of the medians.", "The crystal is taken as perfectly ordered, and any mixing of its elements on one kind of site, as in a solid solution, would usually lower the conductivity, and greatly if their masses differ widely.", "Wavevectors q are in the reciprocal axes of the conventional cell.", "The remaining notes are on the crystal's structure and ground state.", "The gap of an oxide of Zn, Cd, In or tetravalent Sn in r²SCAN is often half the real one."], "caution": "The crystal's structure or ground state is in some doubt; see the notes after the results.", "structure": {"origin_choice": 2, "cell": {"a": 8.329}, "sites": [["Zn", "16c", 0, 0, 0], ["Ge", "8b", 0.375, 0.375, 0.375], ["O", "32e", 0.2514, 0.2514, 0.2514]], "relaxed_in": "r²SCAN", "starting_structure": "a calculated one from the Open Quantum Materials Database"}, "values": {"conductivity_W_per_m_K": 11, "isotopically_pure_conductivity_W_per_m_K": 11, "conductivity_in_100_nm_grains_W_per_m_K": 6.1, "frequency_below_which_heat_is_carried_in_100_nm_grains_cm-1": {"50%": 95, "90%": 216}, "percent_of_heat_by_the_lowest_three_branches_in_100_nm_grains": 63, "lattice_thermal_diffusivity_mm2_per_s": 3.5, "isochoric_heat_capacity_MJ_per_m3_K": 3.1, "heat_carriers": {"median_free_path_nm": 70, "median_speed_km_per_s": 3.7, "median_lifetime_ps": 14, "percent_of_heat_capacity_that_carries_half_the_heat": 0.56}, "frequency_below_which_heat_is_carried_cm-1": {"50%": 70, "90%": 166}, "percent_of_heat_by_frequency_cm-1": {"0 to 50": 23, "50 to 75": 32, "75 to 100": 18, "100 to 125": 7, "125 to 150": 7, "150 to 175": 5, "175 to 200": 2, "200 to 225": 1, "225 to 250": 1, "over 250": 4}, "percent_of_heat_by_branch": {"1": 21, "2": 31, "3": 25, "4": 3, "5": 1, "6": 4, "7 to 42": 15}, "modes_that_carry_the_most_heat": [{"branch": 3, "at": "q = (1/9, 1/9, 1/9)", "equivalent_wavevectors": 8, "frequency_cm-1": 55, "speed_km_per_s": 7.0, "lifetime_ps": 48, "percent_of_heat": 13.2}, {"branch": 2, "at": "q = (2/9, 0, 0)", "equivalent_wavevectors": 6, "frequency_cm-1": 34, "speed_km_per_s": 3.7, "lifetime_ps": 94, "percent_of_heat": 5.1}, {"branch": 1, "at": "q = (2/9, 0, 0)", "equivalent_wavevectors": 6, "frequency_cm-1": 34, "speed_km_per_s": 3.7, "lifetime_ps": 94, "percent_of_heat": 5.1}, {"branch": 2, "at": "q = (2/9, 2/9, 0)", "equivalent_wavevectors": 12, "frequency_cm-1": 48, "speed_km_per_s": 3.7, "lifetime_ps": 46, "percent_of_heat": 4.1}, {"branch": 3, "at": "q = (1/3, 1/9, 1/9)", "equivalent_wavevectors": 24, "frequency_cm-1": 99, "speed_km_per_s": 6.4, "lifetime_ps": 8.5, "percent_of_heat": 4.0}, {"branch": 3, "at": "q = (2/9, 2/9, 0)", "equivalent_wavevectors": 12, "frequency_cm-1": 87, "speed_km_per_s": 6.5, "lifetime_ps": 15, "percent_of_heat": 4.0}, {"branch": 2, "at": "q = (1/9, 1/9, 1/9)", "equivalent_wavevectors": 8, "frequency_cm-1": 25, "speed_km_per_s": 3.2, "lifetime_ps": 60, "percent_of_heat": 3.5}, {"branch": 1, "at": "q = (1/9, 1/9, 1/9)", "equivalent_wavevectors": 8, "frequency_cm-1": 25, "speed_km_per_s": 3.2, "lifetime_ps": 60, "percent_of_heat": 3.5}], "heat_capacity_weighted_anharmonic_linewidth_percent_of_frequency": 2.5, "cubic_forces_at_classical_thermal_displacements_percent_of_harmonic": 16, "four_phonon_percent_of_heat_carrying_phonons_scattering": 8, "tunnelling_percent_of_conductivity": 5}, "ground_state": {"method": "r²SCAN", "program": "dft", "energy_above_hull_meV_per_atom": 44, "magnetic_order": "none"}, "notes_on_the_results": {"notes": ["The conductivity would be 9% higher without four-phonon scattering, and 1% higher in the relaxation-time approximation.", "Our own correction for the longest sound waves, which phono3py's mesh samples poorly, gives 15% of the conductivity.", "The grains' walls are taken to scatter every phonon. The conductivity in grains includes 0.51 W/(m K) of tunnelling, which was calculated again with the walls' scattering added to the modes' widths.", "Tunnelling isn't calculated again for the mean values without four-phonon scattering and with one isotope of each element, but is held at 0.53 W/(m K).", "By the fitted force constants, the lowest optical mode at Γ is 105 cm⁻¹, with 96% of its kinetic energy on Zn; and the lowest mode of the waves that double the cell, at L, is 100 cm⁻¹, moving the atoms mostly across the wavevector, with 49% of its kinetic energy on Zn, 34% on Ge and 17% on O. A mode can be low because its atoms are heavy, so these shares needn't show which atom is held most loosely.", "A separate calculation of its harmonic spectrum, by frozen waves, found no imaginary mode at its own wavevectors.", "The remaining notes are on the crystal's structure and ground state.", "The crystal lies 44 meV per atom above another structure of this formula, one from Alexandria in space group P4_122.", "Another structure of this formula, a measured one (COD 9014631) in space group R-3, lies 36 meV per atom below the crystal."]}, "run_times": {"this_property": ["Drawing of randomly displaced supercells: 1 s on 4 vCPUs (AMD EPYC).", "r²SCAN single point, 38 runs: from 7 s to 15 s (both of those: 70 atoms, 9 k-points) on 16 vCPUs (AMD EPYC), summing to 6.9 min.", "r²SCAN single point, 10 runs (42 atoms): from 15 s (9 k-points) to 20 s (12 k-points) on 4 vCPUs (AMD EPYC), summing to 2.8 min.", "r²SCAN DFPT permittivity and Born charges with their ground state (14 atoms, 5×5×5 k-mesh, further k-points of its own for the field's response): 19 s on 16 vCPUs (AMD EPYC).", "phono3py and FourPhonon, phonon Boltzmann transport with three-phonon scattering and randomly sampled four-phonon processes, after a fit of force constants to given forces (14 atoms, 729 three-phonon q-points): 1.9 min on 16 vCPUs (AMD EPYC).", "Together these used 2.6 vCPU-hours."]}}